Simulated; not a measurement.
{"formula": "Mo2N", "space_group": "I4_1/amd", "property": "dilute substitutional solute", "of": {"solute": "Ir"}, "method": {"name": "r²SCAN supercell, relaxed in a fixed cell and corrected for its strain", "program": "dft", "known_error": "In pure non-magnetic metals, plain r²SCAN missed 22 measured heats of solution by 0.13 eV on average and up to 0.5, 32 changes of volume by 0.6 Å³ and up to 3.8, with transition metals' the worst, and 18 bindings with a vacancy by 0.07 eV and up to 0.2, and all three heats at saturation were 0.3 to 0.7 eV too high; no compound was checked."}, "notes": ["One atom of Ir took the place of one of Mo or N in a supercell of 72 atoms that repeats every 9.9 Å, and the atoms were relaxed in the fixed cell. Each of two unlike sites was calculated.", "No site between the atoms was calculated. Each relaxation kept its starting symmetry, so a lower form with less would have been missed. Zero-point motion and the entropy of vibrations are left out.", "The remaining notes are on the crystal's structure and ground state.", "A real form can lie above another if it is made at high pressure or temperature. DFT can also misrank two forms, as r²SCAN puts rutile above anatase, and hcp Co above bcc."], "caution": "The crystal's structure or ground state is in some doubt; see the notes after the results.", "values": {"replaces": "Mo", "heat_of_solution_from_its_element_eV": 1.42, "chemical_potential_of_the_replaced_atom_for_that_heat_from_its_element_eV": 0.0, "heat_of_solution_at_saturation_eV": 2.1, "change_of_volume_Å3_per_solute_atom": 0.2}, "structure": {"origin_choice": 2, "cell": {"a": 4.256, "c": 7.922}, "sites": [["Mo", "8e", 0, 0.25, 0.1386], ["N", "4a", 0, 0.75, 0.125]], "relaxed_in": "r²SCAN", "starting_structure": "a measured one from the Crystallography Open Database"}, "ground_state": {"method": "r²SCAN", "program": "dft", "energy_above_hull_meV_per_atom": 44, "magnetic_order": "none"}, "notes_on_the_results": {"notes": ["Its heat of solution on Mo is 1.42 eV, counted from fcc Ir (space group Fm-3m). That is for the growth of the host that favours the solute most, with a chemical potential, counted from the element at 0 K, of 0.00 eV for Mo, in equilibrium with solid Mo₅N₆ (structure by analogy). It would be 5.01 eV on N, in the growth that favours each. At saturation the heat on Mo is 2.10 eV, with chemical potentials, counted from the elements at 0 K, of −0.68 eV for Ir and 0.00 eV for Mo, in equilibrium with solid Mo₅N₆ (structure by analogy) and solid MoIr from the Materials Project. The higher that is, the less dissolves. The host lies 44 meV per atom above its competing phases, which set the chemical potentials. Its own atoms' are on average that much higher, and one element's may be several times that, which would shift the heats.", "Relaxing moves the nearest atoms: 3 N by 0.07 to 0.22 Å inwards. By the cell's stress and the host's bulk modulus, each atom of Ir would hardly change the crystal's volume, by 0.2 Å³. The Ir has next to no moment.", "The remaining notes are on the crystal's structure and ground state.", "Another structure of this formula, one built by analogy with a form of Tc₂N, in space group P6_3/mmc, lies 25 meV per atom below the crystal."]}, "run_times": {"this_property": ["Choice of a supercell: 2 s on 16 vCPUs (Intel Xeon).", "r²SCAN single point, 9 runs: from 18 s (6 atoms, 2,160 k-points) to 5.7 min (72 atoms, 180 k-points) on 16 vCPUs (AMD EPYC), summing to 25 min.", "r²SCAN relaxation in a fixed cell, 4 runs (72 atoms, 3×3×3 k-mesh): from 2.4 min (8 steps) to 5.7 min (18 steps) on 16 vCPUs (AMD EPYC), summing to 14 min.", "Together these used 10 vCPU-hours.", "Its runs, timed or not, include those on the perfect crystal, but not any shared ones behind its elements' energies and its competing phases."]}}